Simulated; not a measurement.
{"formula": "RbMgNpBr6", "space_group": "P-31c", "property": "Bader charges", "method": {"name": "r²SCAN+U (U = 1 eV on Np), with Bader's analysis of the density", "program": "our DFT code", "known_error": "In our tests on over 100 crystals, our DFT code's and VASP's mean charges of an element differed by 0.01 e in the median, and by about 0.3 e at most, in perchlorates, where our DFT code's match a calculation with all the electrons."}, "notes": ["A Bader charge is not an oxidation state: in a salt it's usually smaller, and in an alloy it also counts how the atoms share the space.", "Our own script averages the atoms' charges, and gives any maximum of the density on a bond between two like atoms of a non-metal or metalloid to those atoms.", "The values leave out spin–orbit coupling.", "The remaining notes are on the crystal's structure and ground state.", "The ground state's moments on neptunium are the spins alone, without the orbital moments that spin–orbit coupling brings. The real moments on neptunium, and their order, may be quite different, or they may vanish.", "With spin–orbit coupling a gap in r²SCAN+U is usually too narrow, so it needn't be nearer the real one than the gap without.", "r²SCAN+U can choose the wrong magnetic order, or give one to a crystal that really has none."], "caution": "The crystal's structure or ground state is in some doubt; see the notes after the results.", "structure": {"cell": {"a": 7.288, "c": 14.958}, "sites": [["Rb", "2b", 0, 0, 0], ["Mg", "2c", "1/3", "2/3", 0.25], ["Np", "2d", "2/3", "1/3", 0.25], ["Br", "12i", 0.0225, 0.3809, 0.1438]], "relaxed_in": "r²SCAN+U (U = 1 eV on Np)", "starting_structure": "a calculated one from the Alexandria database"}, "values": {"mean_charges_e": {"Rb": 0.88, "Mg": 1.72, "Np": 2.01, "Br": -0.77}, "mean_basin_volumes_Å3": {"Rb": 30.5, "Mg": 6.1, "Np": 22.4, "Br": 42.9}}, "ground_state": {"method": "r²SCAN+U", "program": "our DFT code", "energy_above_hull_meV_per_atom": 33, "magnetic_order": "ferromagnetic", "kind_of_order_is_decided_in_this_method": false}, "notes_on_the_results": {"notes": ["The basins leave out 8% of the cell, where the density is under 0.001 electrons per bohr³.", "The remaining notes are on the crystal's structure and ground state.", "The magnetic order is undecided, since the lowest states are too close to rank with confidence. The spins lie 7.3 Å or more apart and hardly couple, so they would be paramagnetic at all but the lowest temperatures.", "An order of the f orbitals strains the crystal by up to 0.9% and shifts atoms by up to 0.05 Å, which is averaged out in the structure that is given."]}, "run_times": {"this_property": ["Our DFT code, r²SCAN+U single point with Bader charges (18 atoms, 60 k-points, spin-polarised): 1.7 min on 16 vCPUs (Intel Xeon)."]}}